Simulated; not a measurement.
{"material": "amorphous P₀.₆Zr₀.₄O₂.₃ on monolayer WS₂", "family": "amorphous insulators on monolayer channels", "design": {"channel": "WS2", "host": "P", "guest": "Zr", "share": 0.4, "nitrogen": 0}, "what": "one periodic stack of amorphous P₀.₆Zr₀.₄O₂.₃ and monolayer WS₂, with two interfaces", "formula": "W12Zr15H8O89P22S24", "method": "A stack is periodic, with one perfect trigonal prismatic sheet of 12 formula units between the two faces of a film of the insulator. The film was melted and quenched alone by the learned potential PET-MAD, with every mass set to 25 u, and four hydrogens on each face, which extra anions balance (two H₂O in an oxide). Restraints kept it within 21 Å, the anions apart, and each hydrogen on an anion near its face. That potential, with D3's dispersion, laid the sheet on the film and set the stack's height. Then r²SCAN+rVV10 relaxed its atoms for up to about eight steps at Γ, and r²SCAN at one other k-point lined up the sheet and the film's middle by the potentials at their atoms. The insulator's edges are medians over 6 cells of the glass alone, which PET-MAD quenched and r²SCAN relaxed. They are from PBE0 with 1/ε∞ of exact exchange, in one snapshot of PET-MAD's zero-point and 300 K vibrations. The sheet is cut from the 2H crystal, as r²SCAN+rVV10 relaxes that. Its edges are the free sheet's in HSE06, each moved as spin–orbit coupling moves r²SCAN's. The code is our DFT code, but for the crystal, the spin–orbit shifts and the glass's ε∞, which are VASP's.", "check_against_measurements": {"summary": "This method failed its check, against 20 barriers for holes by photoemission on MoS₂ and WS₂ of one or more layers. A change of insulator was 1.31 eV off (root mean square), where 0.5 was allowed and predicting no change gives 1.28. The values were 1.0 eV off, and the worst, one each of TiO₂ and ZnO, 2.5 eV. Three changes of channel on silica were 0.95 eV off, against 0.57. Six conduction edges by internal photoemission were from 0.4 eV too low to 1.4 eV too high. These figures are from before hydrogen was tethered to the anions in the melt. The channel's gap, which the barrier for electrons subtracts, is unchecked, as are the density, the permittivity and the bonds.", "properties": {}}, "caveats": ["The barriers rest on the dipoles of the film's faces, which the potential and the assumed amount of hydrogen set, and the standard errors leave that out. The potential feels no long-range field, and nothing keeps a film unpolarised. So a stack's barriers are for the film's middle, between faces whose own can differ by 2 eV. An insulator that is grown on a sheet may meet it quite differently, and its screening of the sheet's gap isn't included.", "A stack has a gap if r²SCAN gives it over 0.3 eV at its one k-point. The others are averaged in, and the mean is unsound if they are the majority.", "By our own rule, a cell is partly crystallised if its cations' strongest Bragg peak is over half a perfect crystal's. Glassy ones have 0.15 to 0.4 of it, and some lie between.", "The hybrid's gaps of these glasses can miss those of real films by about 2 eV either way. Silica's is 9.9 eV against a measured 8.9 (Afanas'ev and Stesmans, 2000).", "The quick quench leaves defects in some films, such as molecules of water, or silicon with under four anions."], "this_stack": {"electron_barrier_ev": 1.967, "hole_barrier_ev": 3.522, "r2scan_gap_at_one_k_point_ev": 2.423}, "mean_of_all_stacks": {"electron_barrier_ev": 1.381, "hole_barrier_ev": 4.11, "percent_with_a_gap": 100.0}, "partly_crystallised": false, "strongest_bragg_peak_of_the_cations": 0.218, "closest_pair_across_without_hydrogen": {"atoms": "S–O", "angstrom": 2.81}, "hydrogens_on_no_anion": 0, "oxygens_with_two_or_more_hydrogens": 0, "quench_ps": 13.8, "structure_from_learned_potential": {"lattice_angstrom": [[10.97, 0.0, 0.0], [-5.485, 9.5, 0.0], [0.0, 0.0, 27.754]], "sites_fractional": [["W", 0.1604, 0.6767, 0.0488], ["S", 0.8264, 0.343, 0.992], ["S", 0.8274, 0.345, 0.1039], ["W", 0.327, 0.0102, 0.049], ["S", 0.9942, 0.6774, 0.9922], ["S", 0.9927, 0.6764, 0.1047], ["W", 0.159, 0.1755, 0.0492], ["S", 0.8265, 0.8434, 0.9926], ["S", 0.8271, 0.8436, 0.1049], ["W", 0.326, 0.5095, 0.0492], ["S", 0.9935, 0.1762, 0.9925], ["S", 0.9924, 0.1774, 0.1051], ["W", 0.4932, 0.8441, 0.0494], ["S", 0.1614, 0.5102, 0.9924], ["S", 0.1593, 0.5095, 0.1051], ["W", 0.493, 0.3432, 0.0489], ["S", 0.1611, 0.0103, 0.9927], ["S", 0.1599, 0.0093, 0.1053], ["W", 0.6601, 0.6769, 0.049], ["S", 0.3252, 0.3419, 0.9934], ["S", 0.3259, 0.3429, 0.1051], ["W", 0.8266, 0.0101, 0.0488], ["S", 0.493, 0.678, 0.9938], ["S", 0.4932, 0.6765, 0.1056], ["W", 0.6599, 0.1768, 0.0487], ["S", 0.3277, 0.844, 0.9928], ["S", 0.3262, 0.8437, 0.1054], ["W", 0.8269, 0.5105, 0.0481], ["S", 0.4929, 0.177, 0.9927], ["S", 0.4943, 0.1777, 0.1052], ["W", 0.9939, 0.8436, 0.0486], ["S", 0.6588, 0.5101, 0.9924], ["S", 0.6609, 0.5106, 0.1045], ["W", 0.9937, 0.3435, 0.0484], ["S", 0.6595, 0.0095, 0.9927], ["S", 0.6604, 0.0109, 0.1051], ["O", 0.0609, 0.3161, 0.2694], ["P", 0.6909, 0.8598, 0.7204], ["O", 0.2516, 0.3669, 0.5049], ["O", 0.1271, 0.2355, 0.364], ["O", 0.7346, 0.0946, 0.3549], ["O", 0.0548, 0.7581, 0.2957], ["P", 0.9275, 0.4198, 0.7541], ["O", 0.8974, 0.1914, 0.6614], ["Zr", 0.8736, 0.54, 0.5705], ["P", 0.4267, 0.4324, 0.2527], ["O", 0.4384, 0.4846, 0.5724], ["O", 0.7137, 0.002, 0.7378], ["P", 0.5043, 0.3814, 0.5777], ["O", 0.0834, 0.8521, 0.6909], ["P", 0.1916, 0.8919, 0.3133], ["O", 0.7016, 0.3872, 0.2015], ["Zr", 0.1587, 0.1042, 0.8379], ["Zr", 0.9312, 0.1228, 0.7328], ["O", 0.2368, 0.2933, 0.7856], ["Zr", 0.7526, 0.7253, 0.4168], ["O", 0.3184, 0.8831, 0.2958], ["O", 0.0389, 0.5429, 0.7829], ["O", 0.5555, 0.4465, 0.2846], ["Zr", 0.3576, 0.7115, 0.679], ["Zr", 0.3983, 0.741, 0.2822], ["O", 0.9327, 0.4362, 0.2378], ["P", 0.4003, 0.7711, 0.5534], ["O", 0.4838, 0.3444, 0.8197], ["O", 0.1202, 0.8199, 0.8004], ["O", 0.9289, 0.6662, 0.6322], ["O", 0.1589, 0.8769, 0.6049], ["O", 0.0512, 0.5432, 0.5812], ["O", 0.9504, 0.4488, 0.7], ["O", 0.5963, 0.3371, 0.3557], ["O", 0.8409, 0.8911, 0.7079], ["P", 0.4433, 0.2306, 0.4832], ["O", 0.4238, 0.7895, 0.2152], ["O", 0.9558, 0.7924, 0.3978], ["O", 0.2437, 0.5129, 0.6768], ["Zr", 0.1818, 0.2509, 0.4364], ["O", 0.2235, 0.0728, 0.7637], ["O", 0.346, 0.6168, 0.5324], ["O", 0.9547, 0.4141, 0.3269], ["P", 0.5793, 0.4603, 0.3406], ["O", 0.6121, 0.8861, 0.3001], ["O", 0.5028, 0.1166, 0.796], ["O", 0.9867, 0.031, 0.7876], ["O", 0.5505, 0.1018, 0.8844], ["O", 0.0407, 0.9989, 0.5239], ["O", 0.1643, 0.5834, 0.278], ["O", 0.5343, 0.6419, 0.4214], ["P", 0.0805, 0.7714, 0.6458], ["O", 0.0175, 0.9828, 0.8851], ["O", 0.1825, 0.401, 0.5872], ["O", 0.4355, 0.5088, 0.9092], ["O", 0.9729, 0.7135, 0.5312], ["O", 0.7665, 0.1961, 0.2014], ["P", 0.9229, 0.0063, 0.4982], ["P", 0.6813, 0.6521, 0.7867], ["Zr", 0.237, 0.7134, 0.8006], ["O", 0.3073, 0.5842, 0.8221], ["O", 0.1598, 0.6909, 0.6579], ["O", 0.8243, 0.8688, 0.4714], ["O", 0.4809, 0.4255, 0.202], ["Zr", 0.0199, 0.8708, 0.7568], ["P", 0.4075, 0.5599, 0.3891], ["O", 0.3167, 0.0707, 0.86], ["O", 0.7289, 0.8394, 0.596], ["O", 0.2963, 0.2963, 0.2667], ["P", 0.7039, 0.9414, 0.5714], ["P", 0.1077, 0.8945, 0.4131], ["O", 0.3817, 0.8853, 0.8426], ["O", 0.6054, 0.6167, 0.8345], ["O", 0.943, 0.2884, 0.7651], ["O", 0.802, 0.4157, 0.5065], ["O", 0.8335, 0.3252, 0.6086], ["O", 0.1349, 0.0431, 0.4168], ["O", 0.1335, 0.1861, 0.705], ["O", 0.391, 0.6495, 0.3513], ["O", 0.8108, 0.3737, 0.4177], ["O", 0.7077, 0.2651, 0.2796], ["O", 0.2028, 0.8881, 0.3699], ["O", 0.3357, 0.7795, 0.7413], ["Zr", 0.1017, 0.1664, 0.3023], ["O", 0.632, 0.5315, 0.7514], ["P", 0.2944, 0.4568, 0.5496], ["O", 0.5861, 0.256, 0.4585], ["O", 0.4152, 0.5623, 0.2594], ["O", 0.3543, 0.0899, 0.5048], ["O", 0.1524, 0.8453, 0.4561], ["P", 0.7432, 0.9675, 0.3321], ["Zr", 0.7582, 0.2861, 0.3516], ["O", 0.2177, 0.285, 0.8774], ["Zr", 0.3869, 0.4644, 0.8396], ["P", 0.4339, 0.0417, 0.8431], ["O", 0.5055, 0.3538, 0.5198], ["O", 0.403, 0.77, 0.6071], ["Zr", 0.0617, 0.4477, 0.6385], ["P", 0.2516, 0.2151, 0.7405], ["O", 0.6371, 0.7604, 0.766], ["Zr", 0.1533, 0.8832, 0.5313], ["O", 0.7166, 0.5296, 0.4464], ["O", 0.6587, 0.4768, 0.588], ["O", 0.4143, 0.2533, 0.6044], ["O", 0.6928, 0.0576, 0.6004], ["P", 0.7352, 0.4043, 0.4587], ["O", 0.3136, 0.8243, 0.5301], ["P", 0.763, 0.1905, 0.6397], ["O", 0.7496, 0.8781, 0.3725], ["O", 0.5754, 0.7879, 0.6837], ["O", 0.3988, 0.2849, 0.7195], ["Zr", 0.5651, 0.3145, 0.7647], ["O", 0.8812, 0.0314, 0.3021], ["O", 0.9837, 0.1369, 0.4656], ["O", 0.8227, 0.0339, 0.5325], ["O", 0.5622, 0.87, 0.5377], ["O", 0.3742, 0.2692, 0.443], ["O", 0.7015, 0.6026, 0.3515], ["O", 0.1741, 0.017, 0.3004], ["O", 0.2734, 0.465, 0.4155], ["P", 0.036, 0.4376, 0.2789], ["O", 0.6511, 0.17, 0.6733], ["P", 0.7669, 0.3216, 0.2295], ["O", 0.7785, 0.3832, 0.7689], ["O", 0.8396, 0.7274, 0.792], ["O", 0.4388, 0.4457, 0.3607], ["H", 0.7589, 0.1218, 0.222], ["H", 0.5625, 0.4077, 0.2016], ["H", 0.4386, 0.7539, 0.1854], ["H", 0.0764, 0.6843, 0.2871], ["H", 0.592, 0.2024, 0.8877], ["H", 0.5293, 0.5879, 0.9116], ["H", 0.23, 0.2906, 0.912], ["H", 0.9211, 0.9138, 0.8789]]}, "structure_after_r2scan": {"lattice_angstrom": [[10.97, 0.0, 0.0], [-5.485, 9.5, 0.0], [0.0, 0.0, 27.754]], "sites_fractional": [["W", 0.1436, 0.6889, 0.0478], ["S", 0.8101, 0.3551, 0.9909], ["S", 0.8115, 0.357, 0.1034], ["W", 0.3104, 0.0225, 0.0485], ["S", 0.9777, 0.6898, 0.991], ["S", 0.9765, 0.688, 0.1044], ["W", 0.1422, 0.1873, 0.049], ["S", 0.8103, 0.8556, 0.9915], ["S", 0.8102, 0.8553, 0.1046], ["W", 0.3094, 0.5217, 0.0482], ["S", 0.977, 0.1877, 0.9916], ["S", 0.9756, 0.1889, 0.1049], ["W", 0.4767, 0.8561, 0.0484], ["S", 0.1443, 0.5224, 0.9912], ["S", 0.1428, 0.522, 0.1046], ["W", 0.4766, 0.3554, 0.0483], ["S", 0.1443, 0.0226, 0.992], ["S", 0.143, 0.0209, 0.1053], ["W", 0.6435, 0.689, 0.048], ["S", 0.3074, 0.3527, 0.9928], ["S", 0.3093, 0.3551, 0.1049], ["W", 0.8097, 0.0219, 0.0482], ["S", 0.4761, 0.6898, 0.9922], ["S", 0.4766, 0.6885, 0.1047], ["W", 0.6436, 0.1889, 0.0479], ["S", 0.3107, 0.8566, 0.9916], ["S", 0.3093, 0.8551, 0.1048], ["W", 0.8106, 0.5227, 0.0473], ["S", 0.4764, 0.1891, 0.9917], ["S", 0.4778, 0.1895, 0.1049], ["W", 0.9771, 0.8553, 0.0481], ["S", 0.6426, 0.5219, 0.9913], ["S", 0.645, 0.5229, 0.104], ["W", 0.9773, 0.3555, 0.0476], ["S", 0.6432, 0.0217, 0.9916], ["S", 0.6432, 0.0223, 0.1047], ["O", 0.065, 0.3157, 0.2705], ["P", 0.6951, 0.8498, 0.7197], ["O", 0.2561, 0.361, 0.5052], ["O", 0.1319, 0.2316, 0.3643], ["O", 0.7451, 0.095, 0.3553], ["O", 0.0639, 0.7586, 0.2966], ["P", 0.9287, 0.4161, 0.7533], ["O", 0.9033, 0.1931, 0.6603], ["Zr", 0.8774, 0.5363, 0.5713], ["P", 0.4328, 0.4317, 0.2533], ["O", 0.4432, 0.4814, 0.572], ["O", 0.7161, 0.9941, 0.7335], ["P", 0.5086, 0.3777, 0.5765], ["O", 0.0897, 0.8443, 0.6922], ["P", 0.1998, 0.8917, 0.3148], ["O", 0.7115, 0.3999, 0.2043], ["Zr", 0.1645, 0.0964, 0.8377], ["Zr", 0.9341, 0.1164, 0.7333], ["O", 0.2355, 0.2859, 0.7845], ["Zr", 0.7579, 0.7238, 0.4173], ["O", 0.3277, 0.8842, 0.2979], ["O", 0.0418, 0.5398, 0.7815], ["O", 0.5597, 0.4413, 0.2853], ["Zr", 0.3591, 0.698, 0.6803], ["Zr", 0.4057, 0.7402, 0.2834], ["O", 0.9412, 0.4412, 0.2393], ["P", 0.4035, 0.7642, 0.5543], ["O", 0.4822, 0.3355, 0.8188], ["O", 0.1248, 0.8172, 0.8017], ["O", 0.9347, 0.6614, 0.6328], ["O", 0.1642, 0.873, 0.6062], ["O", 0.0523, 0.5357, 0.5816], ["O", 0.9497, 0.4457, 0.6991], ["O", 0.6069, 0.3405, 0.3571], ["O", 0.8444, 0.8803, 0.7069], ["P", 0.45, 0.2297, 0.4825], ["O", 0.4331, 0.7907, 0.2172], ["O", 0.9615, 0.7873, 0.3989], ["O", 0.2391, 0.4994, 0.6791], ["Zr", 0.1857, 0.2476, 0.4366], ["O", 0.2249, 0.0663, 0.7633], ["O", 0.351, 0.6126, 0.5309], ["O", 0.962, 0.4159, 0.3282], ["P", 0.5859, 0.4606, 0.341], ["O", 0.6188, 0.8848, 0.3015], ["O", 0.5056, 0.1109, 0.794], ["O", 0.9868, 0.0236, 0.7867], ["O", 0.5588, 0.0996, 0.8822], ["O", 0.0451, 0.9976, 0.5247], ["O", 0.1725, 0.584, 0.2794], ["O", 0.5393, 0.6375, 0.4228], ["P", 0.0867, 0.7654, 0.6468], ["O", 0.0216, 0.9714, 0.8826], ["O", 0.189, 0.4011, 0.5873], ["O", 0.4324, 0.5078, 0.9085], ["O", 0.9785, 0.7129, 0.5327], ["O", 0.7743, 0.2076, 0.2], ["P", 0.927, 0.0045, 0.499], ["P", 0.6832, 0.6452, 0.787], ["Zr", 0.2411, 0.7088, 0.8008], ["O", 0.3104, 0.578, 0.8197], ["O", 0.1653, 0.684, 0.6576], ["O", 0.8294, 0.867, 0.4723], ["O", 0.4866, 0.4264, 0.2027], ["Zr", 0.0212, 0.8617, 0.7576], ["P", 0.4128, 0.5574, 0.39], ["O", 0.3225, 0.0635, 0.8591], ["O", 0.7341, 0.8358, 0.5964], ["O", 0.3011, 0.2961, 0.2668], ["P", 0.7072, 0.9371, 0.5722], ["P", 0.1127, 0.8907, 0.4145], ["O", 0.391, 0.881, 0.8409], ["O", 0.6074, 0.6094, 0.8347], ["O", 0.9442, 0.2841, 0.7635], ["O", 0.8072, 0.4146, 0.5067], ["O", 0.8308, 0.3196, 0.6075], ["O", 0.1373, 0.0385, 0.4184], ["O", 0.1334, 0.1776, 0.7041], ["O", 0.3983, 0.6496, 0.3528], ["O", 0.8203, 0.3729, 0.4182], ["O", 0.7167, 0.2679, 0.2801], ["O", 0.2092, 0.8864, 0.3715], ["O", 0.3382, 0.774, 0.7406], ["Zr", 0.1078, 0.1647, 0.302], ["O", 0.6284, 0.5264, 0.7507], ["P", 0.2992, 0.4536, 0.5493], ["O", 0.5928, 0.2552, 0.4578], ["O", 0.4229, 0.5616, 0.2618], ["O", 0.3623, 0.0891, 0.5044], ["O", 0.1585, 0.8431, 0.4576], ["P", 0.7508, 0.9661, 0.3328], ["Zr", 0.7657, 0.2851, 0.3518], ["O", 0.2201, 0.2772, 0.8762], ["Zr", 0.3886, 0.4579, 0.8393], ["P", 0.4408, 0.0373, 0.8417], ["O", 0.5128, 0.3549, 0.5184], ["O", 0.4055, 0.7543, 0.6077], ["Zr", 0.0617, 0.4377, 0.6393], ["P", 0.2517, 0.2077, 0.74], ["O", 0.648, 0.7615, 0.7679], ["Zr", 0.1579, 0.8817, 0.5331], ["O", 0.7237, 0.528, 0.4457], ["O", 0.6616, 0.4729, 0.5883], ["O", 0.4167, 0.2464, 0.6013], ["O", 0.6942, 0.051, 0.6017], ["P", 0.7427, 0.4032, 0.4584], ["O", 0.3171, 0.8196, 0.5322], ["P", 0.7657, 0.188, 0.6398], ["O", 0.7563, 0.877, 0.3737], ["O", 0.5761, 0.7685, 0.6848], ["O", 0.3984, 0.2778, 0.7186], ["Zr", 0.5657, 0.3089, 0.7638], ["O", 0.888, 0.0272, 0.3028], ["O", 0.9875, 0.135, 0.4664], ["O", 0.8262, 0.0315, 0.5334], ["O", 0.5654, 0.8652, 0.5387], ["O", 0.3787, 0.2659, 0.4422], ["O", 0.7061, 0.605, 0.3512], ["O", 0.1827, 0.0171, 0.3023], ["O", 0.2776, 0.4618, 0.416], ["P", 0.043, 0.4389, 0.2802], ["O", 0.6556, 0.1684, 0.674], ["P", 0.7753, 0.3295, 0.2302], ["O", 0.7807, 0.3808, 0.7688], ["O", 0.8415, 0.714, 0.7918], ["O", 0.4444, 0.444, 0.3611], ["H", 0.7612, 0.1275, 0.2186], ["H", 0.5716, 0.4137, 0.2018], ["H", 0.4494, 0.7654, 0.1856], ["H", 0.0864, 0.6851, 0.2881], ["H", 0.5891, 0.1971, 0.8888], ["H", 0.524, 0.5902, 0.9116], ["H", 0.2267, 0.2838, 0.9111], ["H", 0.9231, 0.9034, 0.8804]]}, "definitions": "The barrier for holes is the channel's valence edge less the insulator's, and that for electrons is the insulator's conduction edge less the channel's. By our own rule, the glass's valence edge passes over one filled level for every 20 anions, which in oxides usually puts it 0.2 to 0.7 eV under the highest, and with nitrogen can put it further. Its conduction edge passes over up to as many empty levels that are spread over fewer than ten atoms.", "run_times": ["r²SCAN and HSE06 on the channel in our DFT code, 2 runs (3 to 12 atoms): 22 to 28 s each on 16 vCPUs (AMD EPYC, Intel Xeon).", "melt, quench and vibrations of the glass with PET-MAD, 6 runs (99 atoms): 1,820 to 2,513 s each on 4 vCPUs (AMD EPYC).", "r²SCAN relaxation of the glass in our DFT code, 6 runs (99 atoms): 142 to 941 s each on 16 vCPUs (AMD EPYC, Intel Xeon).", "levels of the glass in our DFT code, once with HSE06 and twice with dielectric-dependent PBE0, 6 runs (99 atoms): 174 to 318 s each on 16 vCPUs (AMD EPYC).", "melt and quench of the film with PET-MAD, 16 runs (134 atoms): 1,453 to 2,413 s each on 4 vCPUs (AMD EPYC, Intel Xeon).", "relaxation of the sheet on the film with PET-MAD and D3, 16 runs (170 atoms): 520 to 1,025 s each on 4 vCPUs (AMD EPYC).", "r²SCAN+rVV10 relaxation of the stack in our DFT code, 16 runs (170 atoms): 60 to 242 s each on 16 vCPUs (AMD EPYC, Intel Xeon)."]}